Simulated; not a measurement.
{"formula": "Ti2FeRu2Rh3B2", "space_group": "Pbam", "property": "orbital make-up of the electronic states", "method": {"name": "r²SCAN, with Löwdin's projections of the states", "program": "our DFT code", "known_error": "In our tests on 61 crystals, our DFT code and VASP agreed within 0.05 eV on a centre and 1 point on a share nine times in ten, but another choice of orbitals often changes a share by 10 to 60% of itself, and typically moves a centre by 0.1 eV, or by 0.3 for an early metal's d and 0.7 for a metal's p."}, "notes": ["Our DFT code projects the states on free atoms' orbitals, made orthogonal by Löwdin's method, and our own script averages over energy, so counts and shares are approximate.", "A shell's centre is the mean energy of the middle 80% of its filled states, over all its element's atoms, and its marks are the means around their 10% and 90% points. Its count includes its share of the bonds, so a formally empty shell has one too.", "Energies are from the Fermi level, and states are counted down to −12 eV, or −17 for Ti 3d and B 2p. A shell may have gaps between its marks, so its centre is a mean and needn't be a level. Weight in a distant band can pull a mark far out, and the centre too.", "Densities of states are of both spins, and are converged to about 5%, except beside narrow peaks and in dips. Those at the Fermi level are averaged over about 0.1 eV, so beside a steep edge they take in its tail.", "The rest of the states lies in shells that aren't named, such as most elements' outer s, or in no orbital, as between the atoms. Most metals' empty p shells aren't projected on, so their neighbours' counts and shares take in part of that weight.", "The remaining notes are on the crystal's structure and ground state.", "r²SCAN puts the magnetic metals Cr, Fe and Co too low in energy beside many of their compounds, so one that has been made can seem unstable, most of all where that element is among its competing phases.", "r²SCAN can give a metal moments that are too large, or that the real one lacks, and can choose the wrong order."], "caution": "The crystal's structure or ground state is in some doubt; see the notes after the results.", "values": {"filled_shells": {"Ti 3d": {"electrons_per_atom": 2.7, "centre_eV": -2.48, "lower_mark_eV": -5.2, "upper_mark_eV": -0.5}, "Fe 3d": {"electrons_per_atom": 6.4, "centre_eV": -3.87, "lower_mark_eV": -5.6, "upper_mark_eV": -1.5}, "Ru 4d": {"electrons_per_atom": 7.3, "centre_eV": -2.96, "lower_mark_eV": -5.7, "upper_mark_eV": -1.0}, "Rh 4d": {"electrons_per_atom": 8.2, "centre_eV": -3.59, "lower_mark_eV": -6.1, "upper_mark_eV": -1.4}, "B 2p": {"electrons_per_atom": 2.5, "centre_eV": -4.72, "lower_mark_eV": -6.7, "upper_mark_eV": -1.5}}, "states_at_the_fermi_level_per_eV_per_atom": 0.29, "mean_states_per_eV_per_atom_in_ranges_from_the_fermi_level": {"−1.5 to 0 eV": 0.62, "−0.3 to 0 eV": 0.34, "0 to 0.3 eV": 0.34, "0 to 1.5 eV": 0.91}, "shares_at_the_fermi_level_percent": {"Ti 3d": 37, "Rh 4d": 27, "Ru 4d": 14, "B 2p": 7, "Fe 3d": 5, "the rest": 10}, "states_at_the_fermi_level_per_eV_per_atom_of_its_element": {"Ti 3d": 0.54, "Fe 3d": 0.14, "Ru 4d": 0.2, "Rh 4d": 0.26, "B 2p": 0.097}}, "structure": {"cell": {"a": 9.045, "b": 9.213, "c": 2.992}, "sites": [["Ti", "4g", 0.1771, 0.3211, 0], ["Fe", "2a", 0, 0, 0], ["Ru", "4h", 0.0718, 0.7856, 0.5], ["Rh", "2d", 0, 0.5, 0.5], ["Rh", "4h", 0.2145, 0.0709, 0.5], ["B", "4g", 0.1229, 0.6287, 0]], "relaxed_in": "r²SCAN", "starting_structure": "a calculated one from the Materials Project"}, "ground_state": {"method": "r²SCAN", "program": "our DFT code", "energy_above_hull_meV_per_atom": 20, "magnetic_order": "ferromagnetic", "kind_of_order_is_decided_in_this_method": false}, "notes_on_the_results": {"notes": ["Within 1.5 eV of the Fermi level the density of states, per eV and atom and averaged over about 0.1 eV, is highest (1.39) at +1.35 eV. Within 1.5 eV of the Fermi level it is lowest (0.28) at −0.05 eV.", "The remaining notes are on the crystal's structure and ground state.", "The magnetic order is undecided, since the lowest states are too close to rank with confidence."]}, "run_times": {"this_property": ["Our DFT code, r²SCAN single point with density of states (20 atoms, 192 k-points, 1,232-point k-mesh for the density of states, spin-polarised): 2.4 min on 16 vCPUs (AMD EPYC)."]}}